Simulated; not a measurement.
{"formula": "ScHfWO6", "space_group": "P4_2nm", "property": "relaxed structure and formation energy", "method": {"name": "r²SCAN+U (U = 3 eV on W)", "program": "dft", "known_error": "On oxides and halides with a U in our tests, it missed measured formation enthalpies by 0.03 eV per atom and volumes by 1% on average. Its competing phases and elements may have used any of our builds. Put on one zero, their energies agreed within 0.13 meV per atom in nine of ten, but about one magnetic run in fifty ended in another state."}, "notes": ["A learned potential took the relaxation's first steps, and DFT finished it. No distortion of lower symmetry was looked for, except any that an order of spins or orbitals brings, so the crystal may be unstable against one.", "The values with spin–orbit coupling rest on a further run, with no atom moved and the spins started along c. All the others leave it out.", "The hull is built from a list of measured and predicted phases of these elements, in the same method. Most of those were relaxed by a learned potential and then loosely by DFT, which in a few left the potential's cell as it was.", "The energies of the metals with a U, and of O₂, F₂ and Cl₂, each have a shift that is fitted to measured formation enthalpies.", "A label such as O1 counts that element's sites, in the structure's order.", "The formation energy is relative to hcp Sc (ferromagnetic in r²SCAN, unlike the real metal; the moments lower that metal by about 40 meV per Sc atom), hcp Hf, W's fitted energy and O₂'s fitted energy.", "Our list of phases has no other structure of this formula, so none was compared.", "Its gap is called direct or indirect in the zone of the magnetic cell, which is twice as large as the crystal's primitive cell and folds its bands.", "The formation energy isn't corrected for spin–orbit coupling.", "The gap in r²SCAN+U may be too narrow, but a U on Mo or W can also open a gap in a crystal that is really a metal.", "The magnetic orders were compared without spin–orbit coupling, which is strong on W, and can change which is lowest.", "r²SCAN+U can choose the wrong magnetic order, or give one to a crystal that really has none.", "A U can give moments to a compound with one d electron that really has none, as it does the metal SrVO₃, and VO₂, whose ions really pair."], "caution": "Some of these results are doubtful; see the notes after them.", "values": {"formation_energy_eV_per_atom": -3.212, "energy_above_hull_meV_per_atom": 33, "band_gap_eV": 2.0, "gap_is_direct": true, "least_direct_gap_eV": 2.0, "density_g_per_cm3": 7.75, "volume_Å3_per_atom": 11.98, "magnetic_order": "antiferromagnetic", "kind_of_order_is_decided_in_this_method": true, "net_moment_μB_per_formula_unit": 0.0, "band_gap_with_spin_orbit_eV": 1.97, "dimensions_of_bonding": 3, "is_polar": true, "nearest_neighbours_Å": {"W–O": 1.93, "Hf–O": 2.06, "Sc–O": 2.07}, "neighbours": {"Sc": "6 O (2 at 2.07, 2 at 2.08 and 2 at 2.19 Å) [ScO₆ octahedron, angles 77 to 101°]", "Hf": "6 O (4 at 2.06 and 2 at 2.14 Å) [HfO₆ octahedron, angles 77 to 100°]", "W": "6 O (2 at 1.93 and 4 at 2.01 Å) [WO₆ octahedron, angles 79 to 100°]", "O1": "1 W at 2.01 Å, 1 Hf at 2.06 Å and 1 Sc at 2.07 Å", "O2": "1 W at 2.01 Å, 1 Hf at 2.06 Å and 1 Sc at 2.08 Å", "O3": "1 W at 1.93 Å, 1 Hf at 2.14 Å and 1 Sc at 2.19 Å"}, "shortest_distances_of_other_pairs_Å": {"Sc–W": 3.16, "Hf–W": 3.17, "Sc–Hf": 3.25}, "lowest_mixture_of_other_formulas": [{"formula": "ScWO4", "space_group": "Cmmm", "share_of_atoms": 0.667, "formation_energy_eV_per_atom": -2.917, "structure_is_from": "Alexandria"}, {"formula": "HfO2", "space_group": "P2_1/c", "share_of_atoms": 0.333, "formation_energy_eV_per_atom": -3.9, "structure_is_from": "the Materials Project"}], "energy_above_that_mixture_meV_per_atom": 33}, "structure": {"cell": {"a": 4.743, "c": 9.585}, "sites": [["Sc", "2a", 0, 0, 0], ["Hf", "2a", 0, 0, 0.3393], ["W", "2a", 0, 0, 0.67], ["O", "4c", 0.1912, 0.1912, 0.5079], ["O", "4c", 0.1934, 0.1934, 0.8303], ["O", "4c", 0.2123, 0.2123, 0.1732]], "relaxed_in": "r²SCAN+U (U = 3 eV on W)", "before_relaxation": {"source": "a calculated one from the Alexandria database", "space_group": "P4_2nm", "cell": {"a": 4.8, "c": 9.66}, "sites": [["Sc", "2a", 0, 0, 0], ["Hf", "2a", 0, 0, 0.3384], ["W", "2a", 0, 0, 0.6698], ["O", "4c", 0.1911, 0.1911, 0.5063], ["O", "4c", 0.1946, 0.1946, 0.8308], ["O", "4c", 0.209, 0.209, 0.1734]]}}, "notes_on_the_results": {"notes": ["Through its 6 O, Sc shares edges with 1 Hf and 1 W, and corners with 4 Hf and 4 W. Through its 6 O, Hf shares edges with 1 Sc and 1 W, and corners with 4 Sc and 4 W. Through its 6 O, W shares edges with 1 Sc and 1 Hf, and corners with 4 Sc and 4 Hf.", "Occupations of the d shells' natural orbitals, out of 1 for each spin, with U = 3 eV on W: W, majority 0.97, 0.38, 0.35, 0.29, 0.28 and minority 0.36, 0.35, 0.25 × 2, 0.17.", "The electrons with a U may settle in several states, and this is the lowest that a search found in this cell."]}, "run_times": {"relaxation_and_ground_state": ["The learned potential PET-MAD, first guess at the structure, which DFT may not use (18 atoms): 20 s on 4 vCPUs (AMD EPYC).", "r²SCAN+U single point, 11 runs: from 18 s (18 atoms, 75 k-points, light settings) to 72 s (18 atoms, 192 k-points, spin-polarised) on 4 vCPUs (AMD EPYC), summing to 6.8 min.", "r²SCAN+U single point, 5 runs (36 atoms, spin-polarised): from 26 s (32 k-points, light settings) to 55 s (96 k-points) on 16 vCPUs (AMD EPYC), summing to 2.9 min.", "r²SCAN+U search for the lowest filling of the orbitals, 2 runs (spin-polarised, light settings): 54 s (36 atoms, 12 k-points) and 2.8 min (18 atoms, 18 k-points) on 4 vCPUs (AMD EPYC).", "r²SCAN+U relaxation (18 atoms, 75 k-points, spin-polarised, 6 steps): 15 s on 16 vCPUs (AMD EPYC).", "r²SCAN+U single point with band energies, 4 runs (36 atoms, spin-polarised): from 33 s (16 k-points, bands at 15 k-points) to 2.6 min (96 k-points, bands at 74 k-points) on 16 vCPUs (AMD EPYC), summing to 6.6 min.", "r²SCAN+U+SOC single point with band energies (36 atoms, 16 k-points, bands at 15 k-points): 6.5 min on 16 vCPUs (AMD EPYC).", "Together these used 5.1 vCPU-hours."]}}